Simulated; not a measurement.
{"formula": "K3Bi2NpTe6", "space_group": "C2/m", "property": "relaxed structure and formation energy", "method": {"name": "r²SCAN+rVV10", "program": "dft", "known_error": "On compounds of Pa to Cm in our tests, with or without rVV10, it missed over 50 measured formation enthalpies by 0.07 to 0.08 eV per atom and 147 volumes by 2.2% on average. Its competing phases and elements may have used any of our builds."}, "notes": ["A learned potential took the relaxation's first steps, and DFT finished it. No distortion of lower symmetry was looked for, except any that an order of spins or orbitals brings, so the crystal may be unstable against one.", "The values with spin–orbit coupling rest on a further run, with no atom moved and the spins started along c. All the others leave it out. With Pa to Cm we haven't tested the coupling's effect on the formation energy against measurement, and it can differ much between functionals and between programs.", "In our tests the cohesive energies of Th to Cm missed by up to 1 eV per atom.", "Without spin–orbit coupling, which lowers free atoms of Tl, Pb, Bi and Po, the cohesive energy is too high.", "A label such as K1 counts that element's sites, in the structure's order.", "The formation energy is relative to bcc K, rhombohedral Bi, α-Np and trigonal Te.", "Our list of phases has no other structure of this formula, so none was compared.", "A partly filled 5f shell has several states in r²SCAN, and a calculation can end in one that is up to 0.1 eV per atom above the lowest, with another gap and another ranking of the magnetic orders.", "The moments on neptunium are the spins alone, without the orbital moment, which opposes the spin and is usually as large or larger. The real moments on neptunium, and their order, may be quite different, or they may vanish.", "Neptunium has no stable isotope, so this crystal is radioactive.", "Its gap is called direct or indirect in the zone of the magnetic cell, which is twice as large as the crystal's primitive cell and folds its bands.", "Its band edges weren't searched for again with spin–orbit coupling, so its gap with that may be too wide. Its two gaps alone don't show whether spin–orbit coupling has inverted the bands.", "With moments on an open 5f shell, the gap in r²SCAN+rVV10 was typically one to two thirds of HSE06's in our tests, both without spin–orbit coupling, which may narrow them.", "With spin–orbit coupling a gap in r²SCAN+rVV10 is usually too narrow, unless the bands are inverted, so it needn't be nearer the real one than the gap without.", "r²SCAN+rVV10 can choose the wrong magnetic order, or give one to a crystal that really has none."], "values": {"formation_energy_eV_per_atom": -0.96, "energy_above_hull_meV_per_atom": 5, "cohesive_energy_eV_per_atom": 3.28, "band_gap_eV": 1.47, "gap_is_direct": false, "least_direct_gap_eV": 1.5, "density_g_per_cm3": 5.82, "volume_Å3_per_atom": 36.57, "magnetic_order": "antiferromagnetic", "kind_of_order_is_decided_in_this_method": true, "net_moment_μB_per_formula_unit": 0.0, "formation_energy_with_spin_orbit_eV_per_atom": -0.897, "band_gap_with_spin_orbit_eV": 0.63, "dimensions_of_bonding": 3, "is_polar": false, "nearest_neighbours_Å": {"Bi–Te": 3.16, "Np–Te": 3.18, "K–Te": 3.49}, "neighbours": {"K1": "6 Te (2 at 3.49 and 4 at 3.51 Å) [KTe₆ octahedron, angles 81 to 99°]", "K2": "6 Te (2 at 3.49 and 4 at 3.51 Å) [KTe₆ octahedron, angles 81 to 99°]", "Bi": "6 Te at 3.16 Å [BiTe₆ octahedron]", "Np": "6 Te at 3.18 Å [NpTe₆ octahedron]", "Te1": "2 Bi at 3.16 Å, 1 Np at 3.18 Å and 3 K (1 at 3.49 and 2 at 3.51 Å)", "Te2": "2 Bi at 3.16 Å, 1 Np at 3.18 Å and 3 K (1 at 3.49 and 2 at 3.51 Å)"}, "lowest_mixture_of_other_formulas": [{"formula": "KBiTe2", "space_group": "R-3m", "share_of_atoms": 0.667, "formation_energy_eV_per_atom": -0.729, "structure_is_by_analogy": true}, {"formula": "KNpTe2", "space_group": "R-3m", "share_of_atoms": 0.333, "formation_energy_eV_per_atom": -1.435, "structure_is_from": "Alexandria"}], "energy_above_that_mixture_meV_per_atom": 5}, "structure": {"cell": {"a": 7.882, "b": 13.651, "c": 8.569, "beta": 107.86}, "sites": [["K", "2a", 0, 0, 0], ["K", "4g", 0, 0.3331, 0], ["Bi", "4h", 0, 0.1667, 0.5], ["Np", "2d", 0, 0.5, 0.5], ["Te", "4i", 0.2366, 0, 0.7163], ["Te", "8j", 0.2398, 0.3322, 0.716]], "relaxed_in": "r²SCAN+rVV10", "before_relaxation": {"source": "a calculated one from the Alexandria database", "space_group": "C2/m", "cell": {"a": 7.956, "b": 13.779, "c": 8.703, "beta": 107.72}, "sites": [["K", "2a", 0, 0, 0], ["K", "4g", 0, 0.3316, 0], ["Bi", "4h", 0, 0.1664, 0.5], ["Np", "2d", 0, 0.5, 0.5], ["Te", "4i", 0.2386, 0, 0.7126], ["Te", "8j", 0.2365, 0.3338, 0.7116]]}}, "notes_on_the_results": {"notes": ["The hull is built from a list of measured and predicted phases of these elements, in the same method. Most of those were relaxed by a learned potential and then loosely by DFT, which in a few left the potential's cell as it was. Where a further search of such a phase's structure and magnetic order ended lower and lowers the hull, that result counts.", "Through its 6 Te, Bi shares edges with 3 Bi and 3 Np. Through its 6 Te, Np shares edges with 6 Bi. That count leaves out K.", "The spins lie 7.9 Å or more apart and hardly couple, so they would be paramagnetic at all but the lowest temperatures."]}, "run_times": {"relaxation_and_ground_state": ["The learned potential PET-OMat, first guess at the structure, which DFT may not use (12 atoms): 7 s on 4 vCPUs (AMD EPYC).", "r²SCAN+rVV10 single point, 4 runs (12 atoms, spin-polarised): from 60 s (24 k-points, light settings) to 2.3 min (3×3×3 k-mesh) on 4 vCPUs (Intel Xeon), summing to 5.9 min.", "r²SCAN+rVV10 single point, 7 runs (spin-polarised, light settings): from 25 s (12 atoms, 36 k-points) to 1.8 min (24 atoms, 18 k-points) on 16 vCPUs (Intel Xeon), summing to 5.6 min.", "r²SCAN+rVV10 relaxation, 4 runs (spin-polarised): from 2.1 min (12 atoms, 100 k-points, 2 steps) to 14 min (24 atoms, 64 k-points, 2 steps) on 16 vCPUs (Intel Xeon), summing to 24 min.", "r²SCAN+rVV10 single point with band energies, 4 runs (24 atoms, spin-polarised): from 2.2 min (8 k-points, bands at 13 k-points) to 5.3 min (64 k-points, bands at 66 k-points) on 16 vCPUs (Intel Xeon), summing to 17 min.", "r²SCAN+rVV10+SOC single point with band energies (24 atoms, 8 k-points, bands at 13 k-points): 15 min on 16 vCPUs (Intel Xeon).", "Together these used 17 vCPU-hours."]}}